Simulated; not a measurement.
{"formula": "Ca10(PO4)6Se", "space_group": "P-3", "property": "orbital make-up of the electronic states", "method": {"name": "r²SCAN, with Löwdin's projections of the states", "program": "our DFT code", "known_error": "In our tests on 61 crystals, our DFT code and VASP agreed within 0.05 eV on a centre and 1 point on a share nine times in ten, but another choice of orbitals often changes a share by 10 to 60% of itself, and typically moves a centre by 0.1 eV, or by 0.3 for an early metal's d and 0.7 for a metal's p."}, "notes": ["Our DFT code projects the states on free atoms' orbitals, made orthogonal by Löwdin's method, and our own script averages over energy, so counts and shares are approximate.", "A shell's centre is the mean energy of the middle 80% of its filled states, over all its element's atoms, and its marks are the means around their 10% and 90% points. Its count includes its share of the bonds, so a formally empty shell has one too.", "What a shell has below the lowest energy that is counted, as in the 2s bands of N, O and F, is left out, so its count can be short.", "Energies are from the valence-band top, and states are counted down to −12 eV. A shell may have gaps between its marks, so its centre is a mean and needn't be a level. Weight in a distant band can pull a mark far out, and the centre too.", "The shares of the highest filled and the lowest empty state are means over any states that are degenerate with them. Those within 0.3 eV can differ, since a flatter band nearby can outweigh that state.", "The empty d shell of Ca is projected on for the shares, and not for the counts.", "The d shell of Ca is wide enough to take in part of the neighbours' states, so its weight in the filled states can be too high.", "These states are calculated without spin–orbit coupling, which would split Se 4p.", "The remaining notes are on the crystal's structure and ground state.", "The gap in r²SCAN is typically 20 to 30% too narrow, by our tests."], "caution": "Some of these results are doubtful; see the notes after them.", "structure": {"cell": {"a": 9.497, "c": 6.827}, "sites": [["Ca", "2d", "1/3", "2/3", 0.0124], ["Ca", "2d", "1/3", "2/3", 0.5204], ["Ca", "6g", 0.0128, 0.2626, 0.7496], ["P", "6g", 0.029, 0.4002, 0.2511], ["O", "6g", 0.0704, 0.3069, 0.4043], ["O", "6g", 0.0993, 0.3902, 0.0525], ["O", "6g", 0.1159, 0.5838, 0.302], ["O", "6g", 0.1569, 0.6734, 0.7551], ["Se", "1a", 0, 0, 0]], "relaxed_in": "r²SCAN", "starting_structure": "a measured one from the Crystallography Open Database"}, "values": {"filled_shells": {"P 3p": {"electrons_per_atom": 1.0, "centre_eV": -6.0, "lower_mark_eV": -6.5, "upper_mark_eV": -4.5}, "O 2p": {"electrons_per_atom": 5.2, "centre_eV": -3.69, "lower_mark_eV": -6.7, "upper_mark_eV": -1.7}, "Se 4p": {"electrons_per_atom": 5.4, "centre_eV": -0.29, "lower_mark_eV": -1.5, "upper_mark_eV": 0.0}}, "shares_within_0.3_eV_of_the_valence_band_top_percent": {"Se 4p": 73, "O 2p": 14, "Ca 3d": 9, "the rest": 4}, "shares_within_0.3_eV_of_the_conduction_band_bottom_percent": {"Ca 3d": 51, "O 2p": 5, "P 3p": 2, "the rest": 42}, "shares_of_the_highest_filled_state_percent": {"Se 4p": 72, "O 2p": 16, "Ca 3d": 8, "the rest": 4}, "shares_of_the_lowest_empty_state_percent": {"Ca 3d": 43, "O 2p": 2, "P 3p": 2, "the rest": 53}}, "ground_state": {"method": "r²SCAN", "program": "our DFT code", "energy_above_hull_meV_per_atom": 0, "magnetic_order": "none"}, "notes_on_the_results": {"notes": ["The rest of the states lies in shells that aren't named, such as most elements' outer s, or in no orbital, as between the atoms. At the conduction-band bottom it is so large that the named shells are a poor description. Most metals' empty p shells aren't projected on, so their neighbours' counts and shares take in part of that weight."]}, "run_times": {"this_property": ["Our DFT code, r²SCAN single point with density of states, 2 runs (41 atoms, 36 k-points, 392-point k-mesh for the density of states): 55 to 63 s each on 16 vCPUs (AMD EPYC).", "Of these, the runs added for the analysis of the shells (methods run: r²SCAN) used 17 vCPU-minutes.", "Of these, the runs added for the analysis of the band edges (methods run: r²SCAN) used 15 vCPU-minutes.", "A calculation may also rest on runs that weren't added for it."]}}